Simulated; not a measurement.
{"formula": "Sc5Au4Sn", "space_group": "P4/mmm", "property": "plasma frequency and Fermi velocity", "method": {"name": "r²SCAN", "program": "The DFT code and BoltzTraP2 26.3.1", "known_error": "In our tests on 28 metals, its plasma frequencies missed the measured ones by 13% in the median and were mostly too high, most of all in the magnets Fe and FeSn, at 1.7 and 2.6 times the measured."}, "notes": ["BoltzTraP2 interpolated the bands from 675 irreducible k-points. The sums over the Fermi surface are at 300 K, without spin–orbit coupling. The plasma frequency is Drude's, unscreened. All electrons are taken to have one mean free path λ, which isn't calculated. Correlations that make electrons heavier are left out.", "These are the figures of the magnetic order that is given, and can change much with that order."], "caution": "The crystal's structure or ground state is in some doubt; see the notes after the results.", "values": {"plasma_frequency_eV": 4.24, "rms_fermi_velocity_1e5_m_per_s": 4.54, "resistivity_times_mean_free_path_1e-16_ohm_m2": 13.8, "lowest_plasma_frequency_eV": 3.26, "highest_plasma_frequency_eV": 4.65, "resistivity_times_mean_free_path_along_best_axis_1e-16_ohm_m2": 11.6, "resistivity_times_mean_free_path_along_worst_axis_1e-16_ohm_m2": 22.4, "spin_polarisation_of_current_percent": -11}, "structure": {"cell": {"a": 3.376, "c": 17.609}, "sites": [["Sc", "1a", 0, 0, 0], ["Sc", "2g", 0, 0, 0.1923], ["Sc", "2g", 0, 0, 0.3856], ["Au", "2h", 0.5, 0.5, 0.0962], ["Au", "2h", 0.5, 0.5, 0.2867], ["Sn", "1d", 0.5, 0.5, 0.5]], "relaxed_in": "r²SCAN", "starting_structure": "a calculated one from the Alexandria database"}, "ground_state": {"method": "r²SCAN", "program": "dft", "energy_above_hull_meV_per_atom": 51, "magnetic_order": "ferromagnetic", "kind_of_order_is_decided_in_this_method": false}, "notes_on_the_results": {"notes": ["The plasma frequency is 4.65 eV in the ab plane and 3.26 along c, with a root mean square of 4.24.", "The resistivity times λ is 11.6 × 10⁻¹⁶ Ω m² in the ab plane and 22.4 along c, with a harmonic mean of 13.8.", "The mean plasma frequency is 2.83 eV for the majority spin and 3.15 eV for the minority spin, which add in squares. In these sums the two spins have 0.38 and 0.29 states per eV and atom, with root-mean-square velocities of 4.03 and 5.13 × 10⁵ m/s. With one relaxation time, the current's spin polarisation is 11%, in favour of the minority spin.", "The remaining notes are on the crystal's structure and ground state.", "The magnetic order is undecided, since the lowest states are too close to rank with confidence. DFT often gives a metal weak moments that the real one lacks, so this one's may not be real."]}, "run_times": {"this_property": ["r²SCAN single point with band energies, 8 runs (10 atoms, 484 k-points, spin-polarised): from 24 s (bands at 56 k-points) to 42 s (bands at 320 k-points) on 16 vCPUs (AMD EPYC), summing to 4.5 min.", "BoltzTraP2, band interpolation and Boltzmann transport, 4 runs (10 atoms, 20 bands): from 16 s (56 irreducible k-points) to 24 s (675 irreducible k-points) on 4 vCPUs (AMD EPYC), summing to 79 s.", "Together these used 76 vCPU-minutes."]}}